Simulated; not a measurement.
{"series": "Permittivity and gap: rutile TiO₂ with 1 In for Ti and 1 M for Ti in 8 formula units, in the lowest arrangement found, stress-free", "what_changes": "M", "about": "These values are gathered from the members' own records, and the series may have further members that aren't given here. A pair of members is compared in the methods that have both. The methods disagree on it if two put it in opposite orders, each by more than any stated margin, and it's otherwise too close to tell if one is within that margin. Signs are counted likewise. A percentage is null where the mean size is within the margin. Agreement between methods doesn't show that they're right.", "quantities": [{"quantity": "1000 over the mean static permittivity", "methods_and_checks": ["DFT in VASP at 0 K, in small ordered cells, from structures that the learned potential PET-MAD proposed. Each functional has its own relaxations. A ferroelectric cell's permittivity is that of one frozen domain. So a dopant or strain that makes it more polar can lower it here, and yet raise it at room temperature, by bringing the Curie point nearer. No such permittivity has a check against measurements. Of the checks against measurements that bear on such cells, r²SCAN+rVV10 passed 1 and missed 3, as the members' records say. It missed the check of changes with doping and alloying. A doped cell is one arrangement in one shape of cell, either of which can decide the sign of a change. Undoped rutile TiO₂ is much too soft here. Its permittivity in r²SCAN+rVV10 is about 270 along a and 440 along c, against a measured 90 and 167 at room temperature, and 115 and 251 at 4 K (Samara and Peercy). So it probably turns polar too readily with strain or dopants. In PBEsol even the stress-free crystal distorts, by its vibration at (½, ½, ¼), which the real one doesn't."]}, {"quantity": "the permittivity between fields of ±1 MV/cm along the most polarisable axis", "methods_and_checks": ["DFT in VASP at 0 K, in small ordered cells, from structures that the learned potential PET-MAD proposed. Each functional has its own relaxations. Of the checks against measurements that bear on such cells, r²SCAN+rVV10 passed none and missed 1, as the members' records say. A doped cell is one arrangement in one shape of cell, either of which can decide the sign of a change."], "agreement": {"margin": 5.8, "all methods": {"on_each_pair's_order": {"agree": 5, "disagree": 0, "too_close_to_tell": 1}}}}, {"quantity": "the gap, in eV", "methods_and_checks": ["DFT in VASP at 0 K, in small ordered cells, from structures that the learned potential PET-MAD proposed. Each functional has its own relaxations, but for the hybrids and any G₀W₀, which are on the r²SCAN+rVV10 structures. Of the checks against measurements that bear on such cells, HSE06 passed 1 and missed none, as the members' records say. A doped cell is one arrangement in one shape of cell, either of which can decide the sign of a change."], "agreement": {"margin": 0.02, "all methods": {"on_each_pair's_order": {"agree": 5, "disagree": 0, "too_close_to_tell": 1}}}}]}